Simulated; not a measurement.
{"formula": "Sc3Ni4Ge4", "space_group": "Immm", "property": "plasma frequency and Fermi velocity", "method": {"name": "r²SCAN", "program": "The DFT code and BoltzTraP2 26.3.1", "known_error": "In our tests on 28 metals, its plasma frequencies missed the measured ones by 13% in the median and were mostly too high, most of all in the magnets Fe and FeSn, at 1.7 and 2.6 times the measured."}, "notes": ["BoltzTraP2 interpolated the bands from 322 irreducible k-points. The sums over the Fermi surface are at 300 K, without spin–orbit coupling. The plasma frequency is Drude's, unscreened. All electrons are taken to have one mean free path λ, which isn't calculated. Correlations that make electrons heavier are left out.", "These are the figures of the magnetic order that is given, and can change much with that order.", "The remaining notes are on the crystal's structure and ground state.", "A crystal with this formula and space group has been made, but this one began from another, predicted structure, and needn't have the same arrangement of atoms."], "caution": "The crystal's structure or ground state is in some doubt; see the notes after the results.", "values": {"plasma_frequency_eV": 3.51, "rms_fermi_velocity_1e5_m_per_s": 3.94, "resistivity_times_mean_free_path_1e-16_ohm_m2": 16.6, "lowest_plasma_frequency_eV": 1.97, "highest_plasma_frequency_eV": 4.87, "resistivity_times_mean_free_path_along_best_axis_1e-16_ohm_m2": 8.93, "resistivity_times_mean_free_path_along_worst_axis_1e-16_ohm_m2": 62.7}, "structure": {"cell": {"a": 3.404, "b": 4.027, "c": 24.452}, "sites": [["Sc", "2a", 0, 0, 0], ["Sc", "4j", 0.5, 0, 0.3541], ["Ni", "4i", 0, 0, 0.2561], ["Ni", "4j", 0.5, 0, 0.0954], ["Ge", "4i", 0, 0, 0.4486], ["Ge", "4j", 0.5, 0, 0.19]], "relaxed_in": "r²SCAN", "starting_structure": "a calculated one from the Alexandria database"}, "ground_state": {"method": "r²SCAN", "program": "dft", "energy_above_hull_meV_per_atom": 82, "magnetic_order": "antiferromagnetic", "kind_of_order_is_decided_in_this_method": false}, "notes_on_the_results": {"notes": ["The plasma frequency is 4.87 eV along a, 3.05 along b and 1.97 along c, with a root mean square of 3.51. On their own k-mesh, these sums have 0.46 states per eV and atom at the Fermi level.", "The resistivity times λ is 8.93 × 10⁻¹⁶ Ω m² along a, 19.0 along b and 62.7 along c, with a harmonic mean of 16.6.", "The remaining notes are on the crystal's structure and ground state.", "The crystal lies 82 meV per atom above another structure of this formula, one from the Materials Project in space group Immm too but with its atoms arranged differently.", "The magnetic order is undecided, since the lowest states are too close to rank with confidence. DFT often gives a metal weak moments that the real one lacks, so this one's may not be real."]}, "run_times": {"this_property": ["r²SCAN single point with band energies, 5 runs (22 atoms, 240 k-points, spin-polarised): from 69 s (bands at 138 k-points) to 4.0 min (bands at 320 k-points) on 16 vCPUs, summing to 12 min.", "BoltzTraP2, band interpolation and Boltzmann transport, 3 runs (22 atoms, 32 bands): from 6 s (138 irreducible k-points) to 8 s (68 irreducible k-points) on 4 vCPUs (AMD EPYC), summing to 21 s.", "Together these used 3.2 vCPU-hours."]}}